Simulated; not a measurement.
{"formula": "Bi3NbO7", "space_group": "P-1", "property": "point defect", "of": {"defect": "Bi vacancy", "site": ["Bi", "2i", 0.2657, 0.5389, 0.8719]}, "method": {"name": "HSE06 supercell at one k-point, with the atoms held where r²SCAN left them after a search in PBEsol, and corrected for its size", "program": "VASP 6.6.1, with our DFT code for the band gap and the permittivities, and pydefect 0.10.1 for the correction"}, "notes": ["Each charge's spin was chosen at a k-point that splits degenerate levels, and in PBEsol unless another came close there, so a higher one may be the true one. Only the nearest neighbours are listed, so longer bonds may be left out.", "In such a compound of Bi and Nb, HSE06's gap may be too wide as well as too narrow, and the levels' depths err with it.", "The remaining notes are on the crystal's structure and ground state.", "With spin–orbit coupling a gap in r²SCAN is usually too narrow, so it needn't be nearer the real one than the gap without."], "caution": "Some of these results are doubtful; see the notes after them.", "values": {"host_band_gap_eV": 3.51, "stable_charges": null, "transition_levels": [{"charges": "+2/+1", "above_valence_band_eV": null, "below_conduction_band_eV": null}, {"charges": "+1/-3", "above_valence_band_eV": null, "below_conduction_band_eV": null}]}, "structure": {"cell": {"a": 6.657, "b": 6.966, "c": 7.64, "alpha": 73.15, "beta": 88.9, "gamma": 75.6}, "sites": [["Bi", "2i", 0.2599, 0.4884, 0.3805], ["Bi", "2i", 0.2657, 0.5389, 0.8719], ["Bi", "2i", 0.4841, 0.0148, 0.7569], ["Nb", "1a", 0, 0, 0], ["Nb", "1b", 0, 0, 0.5], ["O", "2i", 0.0924, 0.9295, 0.7684], ["O", "2i", 0.1036, 0.6978, 0.1264], ["O", "2i", 0.0972, 0.697, 0.5278], ["O", "2i", 0.2752, 0.0392, 0.4337], ["O", "2i", 0.2753, 0.0501, 0.0331], ["O", "2i", 0.4736, 0.3819, 0.689], ["O", "2i", 0.4725, 0.3343, 0.1292]], "relaxed_in": "r²SCAN", "starting_structure": "a guess, made by putting other elements into another crystal's structure, and relaxing or resizing it with learned potentials"}, "ground_state": {"method": "r²SCAN", "program": "our DFT code", "energy_above_hull_meV_per_atom": 0, "magnetic_order": "none"}, "notes_on_the_results": {"notes": ["By its imaginary polar vibration the perfect crystal would distort at 0 K, and these numbers are for the undistorted form.", "Charges from +3 to −3 were calculated, in a supercell of 66 atoms whose images lie 10.0 Å apart. There, at one mean-value k-point, away from Γ, VASP relaxed 48 defect structures with PBEsol, and then, with r²SCAN, the best at each charge that the defect held. A relaxation stops, often at its first step in the second functional, once it is predicted to gain under 4 meV more in the first or 8 meV in the second, and that gain is counted. One that runs out of steps may have up to 50 meV left. The size correction (after Kumagai and Oba) uses a static permittivity taken as 67 to over 200 by axis. In our DFT code's perturbation theory with r²SCAN a polar vibration is imaginary, at 79i cm⁻¹, so the crystal has no static permittivity of its own, and that vibration is taken as real and very soft. Of three sites it is on the one that is lowest at a charge of −3, by 0.46 and 0.96 eV in PBEsol. Its other charges were started only there, and on another site its levels may differ.", "VASP then ran HSE06 on six of the defect's structures and on the perfect cell, with the atoms held. Those are the states that were stable in r²SCAN or might become so, and the hybrid hasn't tested any other charge. The valence-band top is the perfect cell's highest level, moved by r²SCAN's step from its k-point to the true top, and the gap of 3.5 eV is HSE06's by our DFT code. These values leave out spin–orbit coupling, which narrows the ground state's gap by 0.26 eV.", "As the Fermi level rises through the gap, the defect's charge seems to go from +2 to +1, then −3. (+2/+1) isn't settled, and came out 0.47 eV above the valence-band top and 3.04 eV below the conduction-band bottom. (+1/−3) isn't settled: at a charge of −2, the search for a trapped hole found only one that has at most a quarter of its orbital on any one atom, and whose depth this method can't give. Such a carrier can still be a small polaron that one atom shares with its neighbours. By r²SCAN or r²SCAN+rVV10, with the self-interaction taken out, most that we examined had over two thirds of their orbital on seven atoms. Whatever that state's energy, the charges −1 and −3 cross 0.54 eV above the valence-band top and 2.97 eV below the conduction-band bottom. The charge of +1 may not be stable at all, since the state at a charge of −2 may lie lower.", "Counting from the valence-band top, the study from r²SCAN's energies, in the same gap, has (+3/+2) at 0.10 eV; (+2/+1) at 0.64 eV; (+1/−3) unsettled at 0.77 eV. Not all of that study's levels are settled.", "At a charge of −3, its 5 nearest O (at first 2.14 to 2.60 Å away) move about 0.25 Å outwards. At a charge of +1, with two unpaired electrons and 95% of the atoms' spin on two O, one O atom nearby moves 1.2 Å towards the site, and then has 1 O at 1.23 Å, while one other O atom moves 1.2 Å towards the site. At a charge of +2, with one unpaired electron and 63% of the atoms' spin on two O, one O atom nearby moves 1.3 Å towards the site, and then has 1 O at 1.23 Å, while one other O atom moves 1.0 Å towards the site.", "At a charge of +2, HSE06 leaves a force of 1.6 eV/Å, net of any in the perfect cell, on an atom, so that state might gain up to some tenths of an eV by relaxing.", "At a charge of +1 at least one starting structure didn't settle, or rearranged the whole cell, and is left out. At a charge of −1 or above, the vacancy's holes can bond the anions around it in many ways. So further starting structures brought those anions together, or moved one towards the empty site. The most promising new structures, if any, were also relaxed in r²SCAN, and count where it finds them clearly lower. A still lower one isn't ruled out.", "These further numbers aren't settled. By HSE06's own states, at +3, +2, +1, 0, −1 and −3, (+1/−3) lies 0.84 eV above the valence-band top.", "The remaining notes are on the crystal's structure and ground state.", "Without spin–orbit coupling, a wide gap in r²SCAN of an oxide of Bi is typically within about 10% of the measured edge of absorption."], "on_the_method": {"known_error": "This sort of defect wasn't checked systematically, but donors' levels deeper than 0.1 eV were 0.3 eV from measured ones on average, and anion vacancies' 0.5 eV."}}, "run_times": {"this_property": ["Our DFT code, r²SCAN single point (22 atoms, 36 k-points): 15 s on 4 vCPUs (AMD EPYC).", "Our DFT code, HSE06 single point with band energies (22 atoms, 36 k-points, bands at 3 k-points): 4.2 min on 16 vCPUs (AMD EPYC).", "Our DFT code, r²SCAN single point with band energies (22 atoms, 75 k-points, bands at 4 k-points): 12 s on 16 vCPUs (AMD EPYC).", "Our DFT code, r²SCAN DFPT Γ-point phonons, permittivity and Born charges with their ground state (22 atoms, 36 k-points, further k-points of its own for the field's response): 92 s on 16 vCPUs (AMD EPYC).", "pydefect, finite-size charge corrections, 72 runs: 2 to 7 s each on 4 vCPUs, summing to 3.0 min.", "Its runs, timed or not, include those on the perfect crystal, and the semilocal search for the defect's structures."]}}